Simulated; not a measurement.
{"formula": "Y5Ga2Sb2", "space_group": "Cmce", "property": "electric field gradients and quadrupole couplings", "method": {"name": "r²SCAN+rVV10", "program": "dft", "known_error": "In our tests on 74 crystals, none a known magnet or with a U, 83 quadrupole couplings lay typically 10% from the measured ones, but small ones can be far off, and in four salts with nearly degenerate d orbitals Fe's Mössbauer splittings were mostly 1.6 to 3 times too large."}, "notes": ["The gradients are for atoms at rest. Vzz is the tensor's principal value of largest size. A coupling is the size of eQVzz/h, for the isotope's tabulated quadrupole moment Q (Stone, IAEA, INDC(NDS)-0833, 2021). A site's number counts its element's sites in the structure's order.", "Spin–orbit coupling is left out, which can move the gradients at and beside Sb. In our tests it moved some heavy elements' by next to nothing, and Bi's in Bi₂Se₃ by over half.", "The gradients are those of the magnetic state, whose order, uneven filling of the orbitals or slight distortion can give a site a gradient or an asymmetry that the structure's symmetry forbids. Where it makes a site's atoms differ, the largest is given. An NQR line leaves out the hyperfine field of that order, which would split it."], "caution": "Some of these results are doubtful; see the notes after them.", "structure": {"cell": {"a": 15.262, "b": 7.907, "c": 7.912}, "sites": [["Y", "4a", 0, 0, 0], ["Y", "16g", 0.1298, 0.1695, 0.332], ["Ga", "8f", 0, 0.1242, 0.6233], ["Sb", "8d", 0.2054, 0, 0]], "relaxed_in": "r²SCAN+rVV10", "starting_structure": "a calculated one from the Alexandria database"}, "values": {"sites": {"Y1": {"Vzz_1e21_V_per_m2": 5.47, "asymmetry": 0.07}, "Y2": {"Vzz_1e21_V_per_m2": 1.99, "asymmetry": 0.55}, "Ga": {"Vzz_1e21_V_per_m2": 5.61, "asymmetry": 0.05, "isotope": "69Ga", "quadrupole_coupling_size_MHz": 23.2, "highest_NQR_line_MHz": 11.6}, "Sb": {"Vzz_1e21_V_per_m2": 1.9, "asymmetry": 0.72, "Vzz_axis": "at 90° to its shortest bond (to Y)", "isotope": "121Sb", "quadrupole_coupling_size_MHz": 25.0, "highest_NQR_line_MHz": 6.92}}}, "ground_state": {"method": "r²SCAN+rVV10", "program": "dft", "energy_above_hull_meV_per_atom": 0, "magnetic_order": "ferromagnetic"}, "notes_on_the_results": {"notes": ["By Löwdin's projections, Sb's p orbital along the axis of Vzz holds 1.32 electrons, and the two across it 1.33 each on average. These counts move charge from anions to cations, so they compare only between sites with like neighbours, and to about 0.03 electron. In our tests an imbalance of under 0.2 electron followed the gradient poorly.", "At Y1, Y2 and Ga, a coarser mesh of k-points may change the gradient by up to a quarter, or by 0.04 × 10²¹ V/m² where it is small.", "The remaining notes are on the crystal's structure and ground state.", "DFT often gives a metal weak moments that the real one lacks, so this one's may not be real."]}, "run_times": {"this_property": ["r²SCAN+rVV10 single point with electric field gradients, 2 runs (18 atoms, spin-polarised): 83 s (200 k-points) and 2.3 min (448 k-points) on 16 vCPUs (AMD EPYC).", "r²SCAN+rVV10 single point (18 atoms, 200 k-points, spin-polarised): 2.0 min on 16 vCPUs (AMD EPYC).", "Together these used 91 vCPU-minutes."]}}